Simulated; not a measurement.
{"formula": "Zr5Si2Sb", "space_group": "I4/mcm", "property": "relaxed structure and formation energy", "method": {"name": "r²SCAN", "program": "dft", "known_error": "On alloys and other crystals with few anions or none in our tests, it missed measured formation enthalpies by 0.05 eV per atom and volumes by 1.5% on average. Its competing phases and elements may have used any of our builds. Put on one zero, their energies agreed within 0.13 meV per atom in nine of ten, but about one magnetic run in fifty ended in another state."}, "notes": ["A learned potential took the relaxation's first steps, and DFT finished it. No distortion of lower symmetry was looked for, except any that an order of spins or orbitals brings, so the crystal may be unstable against one.", "The values with spin–orbit coupling rest on a further run, with no atom moved. All the others leave it out.", "The hull is built from a list of measured and predicted phases of these elements, in the same method. Most of those were relaxed by a learned potential and then loosely by DFT, which in a few left the potential's cell as it was.", "In our tests the cohesive energies of 22 transition metals missed by 0.4 eV per atom on average, and a compound carries its elements' errors in proportion.", "The states at the Fermi level are averaged over about 0.1 eV.", "A label such as Zr1 counts that element's sites, in the structure's order.", "The formation energy is relative to ω-Zr (lower in r²SCAN than its usual form), diamond Si and rhombohedral Sb.", "Our list of phases has no other structure of this formula, so none was compared."], "structure": {"cell": {"a": 7.069, "c": 12.949}, "sites": [["Zr", "4c", 0, 0, 0], ["Zr", "16l", 0.166, 0.666, 0.1403], ["Si", "8h", 0.3718, 0.8718, 0], ["Sb", "4a", 0, 0, 0.25]], "relaxed_in": "r²SCAN", "before_relaxation": {"source": "a calculated one from the Alexandria database", "space_group": "I4/mcm", "cell": {"a": 7.092, "c": 12.923}, "sites": [["Zr", "4c", 0, 0, 0], ["Zr", "16l", 0.1657, 0.6657, 0.1407], ["Si", "8h", 0.3713, 0.8713, 0], ["Sb", "4a", 0, 0, 0.25]]}}, "values": {"formation_energy_eV_per_atom": -0.895, "energy_above_hull_meV_per_atom": 0, "cohesive_energy_eV_per_atom": 5.94, "band_gap_eV": 0.0, "states_at_fermi_level_per_eV_per_atom": 0.81, "unenhanced_sommerfeld_coefficient_mJ_per_K2_per_mol_of_atoms": 1.92, "density_g_per_cm3": 6.51, "volume_Å3_per_atom": 20.22, "magnetic_order": "none", "formation_energy_with_spin_orbit_eV_per_atom": -0.896, "band_gap_with_spin_orbit_eV": 0.0, "states_at_fermi_level_with_spin_orbit_per_eV_per_atom": 0.82, "dimensions_of_bonding": 3, "is_polar": false, "nearest_neighbours_Å": {"Si–Si": 2.56, "Zr–Si": 2.74, "Zr–Sb": 2.99}, "neighbours": {"Zr1": "4 Si at 2.78 Å, 8 Zr at 3.20 Å and 2 Sb at 3.24 Å", "Zr2": "3 Si (1 at 2.74 and 2 at 2.77 Å), 2 Sb at 2.99 Å and 11 Zr at 3.20 to 3.73 Å", "Si": "1 Si at 2.56 Å and 8 Zr (2 at 2.74, 4 at 2.77 and 2 at 2.78 Å)", "Sb": "10 Zr (8 at 2.99 and 2 at 3.24 Å)"}, "lowest_mixture_of_other_formulas": [{"formula": "Zr3Si2", "space_group": "P4/mbm", "share_of_atoms": 0.469, "formation_energy_eV_per_atom": -0.928, "structure_is_from": "the Materials Project"}, {"formula": "Zr6SiSb2", "space_group": "P-62m", "share_of_atoms": 0.281, "formation_energy_eV_per_atom": -0.815, "structure_is_from": "OQMD"}, {"formula": "Zr5SiSb2", "space_group": "I4/mcm", "share_of_atoms": 0.25, "formation_energy_eV_per_atom": -0.864, "structure_is_by_analogy": true}], "energy_above_that_mixture_meV_per_atom": -15}, "notes_on_the_results": {"notes": ["The relaxed crystal is itself among the listed phases, one from Alexandria.", "No lower state came from starting with parallel or opposed spins. The first, coarse run had moments, which died in the relaxation."]}, "run_times": {"relaxation_and_ground_state": ["The learned potential PET-MAD, first guess at the structure, which DFT may not use (16 atoms): 15 s on 4 vCPUs (AMD EPYC).", "r²SCAN single point, 8 runs (16 atoms): from 10 s (128 k-points, light settings) to 32 s (32 k-points, spin-polarised) on 4 vCPUs (AMD EPYC), summing to 2.8 min.", "r²SCAN single point, 5 runs (spin-polarised, light settings): from 15 s to 29 s (both of those: 16 atoms, 5×5×5 k-mesh) on 16 vCPUs, summing to 94 s.", "r²SCAN relaxation (16 atoms, 147 k-points, spin-polarised, 5 steps): 20 s on 16 vCPUs (AMD EPYC).", "r²SCAN single point with band energies (16 atoms, 147 k-points, bands at 90 k-points): 13 s on 16 vCPUs (AMD EPYC).", "r²SCAN single point with density of states (16 atoms, 75 k-points, 600-point k-mesh for the density of states): 7 s on 16 vCPUs (AMD EPYC).", "r²SCAN+SOC single point with density of states (16 atoms, 75 k-points, 600-point k-mesh for the density of states): 37 s on 16 vCPUs (AMD EPYC).", "Together these used 58 vCPU-minutes."]}}